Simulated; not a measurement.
{"title": "HF breaking the Si–O back bond of (*O)₃Si(CH₃), on α-cristobalite SiO₂(101) with 4.9 Si–CH₃ per nm²", "sort": "cleavage of a back bond", "process": "chemical etching, by neutral molecules or atoms in a vacuum, with no ions, light or solvent", "equation": "(*O)₃Si(CH₃) + HF(g) → (*O)₂SiF(CH₃) + *OH", "notation": "A star marks an atom that is bound to the rest of the solid, a dot a dangling bond, and (g) one molecule or atom in the gas.", "surface": "α-cristobalite SiO₂(101) with 4.9 Si–CH₃ per nm².", "molecules": ["HF, hydrogen fluoride"], "series": [{"series": "A molecule breaks one of a surface atom's bonds (the proton's relay: none; the surface: α-cristobalite SiO₂(101) with 4.9 Si–CH₃ per nm²; the site: 1; the bond: to *O (a back bond); the atom's end groups: (CH₃); the atom's bonds to the solid: 3)", "what_changes": "the etchant", "here": "HF"}, {"series": "A molecule breaks one of a surface atom's bonds (the etchant: HF; the surface: α-cristobalite SiO₂(101) with 4.9 Si–CH₃ per nm²; the site: 1; the bond: to *O (a back bond); the atom's end groups: (CH₃); the atom's bonds to the solid: 3)", "what_changes": "the proton's relay", "here": "none"}, {"series": "A molecule breaks one of a surface atom's bonds (the etchant: HF; the proton's relay: none; the atom's end groups: (CH₃); the atom's bonds to the solid: 3; the kind of bond: one to the solid)", "what_changes": "the surface and its site", "here": "α-cristobalite SiO₂(101) with 4.9 Si–CH₃ per nm²; site 1; (*O)₃Si(CH₃); bond to *O (a back bond)"}], "method": {"slab": "The slab was cut from the bulk crystal, with two sheets of tetrahedra. Its lowest layers are held at the bulk's places, and their cut bonds are capped with H. Its top was annealed with the learned potential PET-MAD-S 1.6, and r²SCAN+rVV10 then chose among several forms. For this record DFT relaxed all but the 40 held atoms of the slab's 128 (Si₃₂C₈H₃₂O₅₆), in a periodic cell of 12.86 by 12.86 Å at 99° (1.63 nm²) that is 22.5 Å high. The cell's sides and the held atoms' places were set beforehand, with our DFT code, another plane-wave PAW code.", "dft": "Plane-wave PAW DFT in VASP 6.6.1, with a cutoff of 500 eV, the Γ point alone, Gaussian smearing of 0.01 eV and a dipole correction. Each gas is one molecule in a box, at the same cutoff. The PAW datasets are VASP's C_GW_new, F_GW_new, H_GW, O_GW_new and Si, whose projectors are applied in real space on slabs. Structures were converged on r²SCAN+rVV10's own forces, to 0.03 eV/Å unless a doubt says otherwise, by our optimiser, in which a learned potential only chooses the next point. Each energy is then a single point from a fresh start, with its total moment held at a whole number. Where a closed shell on a slab had orbitals that polarise easily, or a narrow gap, a start with opposed moments was tried too, and a triplet if that won, if the gap was narrow or, in r²SCAN+rVV10, if one atom had filled and empty levels close together. A molecule with a small gap was tried at other total moments. Other methods began from r²SCAN+rVV10's moments, and on a slab kept an open shell's total. The lowest state is given, and that search can miss a lower one. The values in HSE06-D3(BJ), rev-vdW-DF2 and RPBE are such single points on r²SCAN+rVV10's structures, and not those methods' own minima or saddles. RPBE has no dispersion term, so can put a state that dispersion binds, as it does a large adsorbed molecule, far too high. Short launches in RPBE start each run, seed its spins, and print the charges of r²SCAN+rVV10's orbitals, which they then hold still. Their energies and forces, of which VASP can warn, aren't used. HSE06's exact exchange is on VASP's coarser grid (PRECFOCK = Fast), which by an estimate puts about 1% of such cases off by 0.02 to 0.05 eV, or over 10% of a small value.", "search": "Paths were searched with the potential PET-MAD (PET-MAD-S 1.6, learned from r²SCAN without spin), with D3(BJ) added. From 3 choices of reacting atoms it relaxed 104 poses with the bonds half made, tried to climb from 10 of them to saddles, and drove the bonds from 10 other starts, and found 19 paths, repeats included. 5 of the lowest paths were then tried in DFT. The record gives one that runs downhill from the gas if there is one, and otherwise the lowest, preferring those without side reactions. Each saddle has a negative curvature in DFT, and was followed down on both sides. A lower path, or another reaction altogether, may exist. Any barrier between the gas and the path's start wasn't searched for in DFT. Beside those counts, a second search from 29 new starts, with another learned potential, offered DFT two further paths. The path that is given came from it.", "clusters": "A value “on a cluster” is the slab's in HSE06-D3(BJ), plus the named method's less HSE06-D3(BJ)'s on CH9FO3Si2, which is cut from each structure around the reacting atoms, with H on its 5 cut bonds. A gas is its own cluster. Those runs are PySCF's, all-electron and scalar-relativistic (X2C), with density fitting and no counterpoise correction. The functionals are in x2c-TZVPPall with added diffuse functions, and the VV10 and rVV10 terms are evaluated on densities that were converged without them. CCSD(T) is on restricted Hartree–Fock orbitals in x2c-TZVPPall, with a frozen core, and without the empty natural orbitals that MP2 and HSE06 hardly fill. MP2 adds those orbitals and the step to x2c-QZVPPall with diffuse functions, without extrapolating. Whatever the cluster leaves out, such as most of a molecule's binding by dispersion, stays the hybrid's. As a test of the cut, the change from r²SCAN+rVV10 to HSE06-D3(BJ) in the reaction energy differs by 0.04 eV between cluster and slab, or 9% of that value. In six steps of deposition, ωB97M-V's values on a cluster lay a mean 0.07 eV (6%) from its values on the whole slab in our DFT code, mostly binding more, and 0.19 eV (25%) for one adsorption.", "zero_point_terms": "They are harmonic, from the vibrations of 11 atoms at and around the reacting bonds, with all the others held. DFT's are from central differences of 0.03 Å, which soften the turning of an X–H, so that a free H₂'s or HF's reads up to about 200i cm⁻¹. "}, "known_errors": ["Where 17 saddles from the same search were set against experiments, mostly for small molecules on silicon and metals, r²SCAN+rVV10's energy from the gas was off by 0.38 eV on average (70% of their mean size), and too low in 16. Against seven measured activation energies of eliminations from silanes, halodisilanes and germanes in the gas, r²SCAN+rVV10 with zero-point terms was off by 0.18 eV on average (8%), and missed our mark on the changes between like reactions (0.28 eV off, or about 100% of their mean size). On those molecules ωB97M-V (7%) and CCSD(T) (5%) met our marks. The highest step of one atom's removal didn't predict the measured activation energies of eight whole etches of Si and SiO₂, and missed our mark. Three of those, all by halogens or their atoms, had a stage for which no path to a stable product was found, and the other five were off by 0.8 eV on average (about 80%). These checks, and any counts of repeated searches, are from calculations in our DFT code, another code. The quickest 26 of 28 steps that were searched afresh in both codes had the same sort of outcome, though in one a search found only a part of the path. Their r²SCAN+rVV10 barriers and other energies differed by a mean 0.018 eV (under 2%), and by at most 0.05 eV but for two reaction energies (0.13 and 0.28 eV), whose searches probably found different products. The other 2 weren't compared.", "In a random 44 steps with a whole barrier, a harder search from another seed moved that by a mean 0.04 eV (3%), and lowered no highest saddle by over 0.05 eV, but in two it found only a barrier 0.3 or 0.5 eV (5 or 48%) higher. Of eight with a partial or stray path, it lowered one by 1.05 eV (75% of those barriers' mean). Of 11 with no barrier, it gave a saddle in one. ", "Energies are electronic ones, extrapolated to no smearing, with no zero-point, thermal or entropy terms and no spin–orbit coupling. They hold for this slab and coverage, and the slab's size wasn't varied for this case."], "doubts": ["Some of these results are doubtful; see the notes after them."], "reacting_bonds": {"mechanism_searched": "The reacting Si atom gains F, and the O atom from which it parts gains H.", "site_and_mechanism": "directly", "bonds_to_form": ["Si81–F129", "O85–H130"], "bonds_to_break": ["F129–H130", "Si81–O85"]}, "outcome": "One saddle was found on the path.", "values": [{"quantity": "barrier, for a later part of the step", "definition": "The energy of the saddle less that of the adsorbed complex. The path itself starts 1.24 eV above the latter, and no barrier between those two was calculated.", "eV": {"r²SCAN+rVV10": 1.31, "CCSD(T) on a cluster": 1.37, "HSE06-D3(BJ)": 1.34, "rev-vdW-DF2": 1.31, "RPBE": 1.5, "ωB97M-V on a cluster": 1.29}, "agreement": "The slab's 3 methods with dispersion span 0.03 eV, or 2% of r²SCAN+rVV10's value.", "zero_point_term_to_add_eV": {"r²SCAN+rVV10": 0.04}}, {"quantity": "saddle's energy from the gas, for a later part of the step", "definition": "The energy of the saddle less that of the reactants apart. It's negative where the saddle lies below the gas's level.", "eV": {"r²SCAN+rVV10": 0.83, "CCSD(T) on a cluster": 1.0, "HSE06-D3(BJ)": 0.96, "rev-vdW-DF2": 0.9, "RPBE": 1.42, "ωB97M-V on a cluster": 0.9}, "agreement": "The slab's 3 methods with dispersion agree on the sign, and span 0.13 eV, or 16% of r²SCAN+rVV10's value. RPBE, without dispersion, has the same sign as r²SCAN+rVV10.", "zero_point_term_to_add_eV": {"r²SCAN+rVV10": 0.11}}, {"quantity": "reverse barrier, for a part of the step", "definition": "The energy of the saddle less that of the path's end.", "eV": {"r²SCAN+rVV10": 0.35, "CCSD(T) on a cluster": 0.36, "HSE06-D3(BJ)": 0.35, "rev-vdW-DF2": 0.28, "RPBE": 0.23, "ωB97M-V on a cluster": 0.31}, "agreement": "The slab's 3 methods with dispersion span 0.07 eV, or 20% of r²SCAN+rVV10's value.", "zero_point_term_to_add_eV": {"r²SCAN+rVV10": -0.02}}, {"quantity": "adsorption energy", "definition": "The energy of the adsorbed complex less that of the reactants apart. It's negative where the gas binds, before it reacts. Only places near the reacting sites were searched.", "eV": {"r²SCAN+rVV10": -0.47, "CCSD(T) on a cluster": -0.37, "HSE06-D3(BJ)": -0.38, "rev-vdW-DF2": -0.41, "RPBE": -0.09, "ωB97M-V on a cluster": -0.39}, "agreement": "The slab's 3 methods with dispersion agree on the sign, and span 0.09 eV, or 19% of r²SCAN+rVV10's value. RPBE, without dispersion, has the same sign as r²SCAN+rVV10.", "zero_point_term_to_add_eV": {"r²SCAN+rVV10": 0.07}}, {"quantity": "reaction energy", "definition": "The energy of the path's end less that of the reactants apart. It's negative where the step releases energy. The product is the minimum in which this path ends, and may not be the lowest.", "eV": {"r²SCAN+rVV10": 0.48, "CCSD(T) on a cluster": 0.64, "HSE06-D3(BJ)": 0.61, "rev-vdW-DF2": 0.62, "RPBE": 1.19, "ωB97M-V on a cluster": 0.59}, "agreement": "The slab's 3 methods with dispersion agree on the sign, and span 0.14 eV, or 29% of r²SCAN+rVV10's value. RPBE, without dispersion, has the same sign as r²SCAN+rVV10.", "zero_point_term_to_add_eV": {"r²SCAN+rVV10": 0.13}}, {"quantity": "reaction energy to the lowest product found", "definition": "The same equation's energy, to the lowest product found, which another step's search on this surface had reached, and DFT relaxed again here. No path to that product was calculated. This case's series take this value. Its route or site: directly. In it O57 is bonded to H130 and Si53; Si81 is bonded to F129, O78, O85 and C113; F129 is bonded to Si81; H130 is bonded to O57.", "eV": {"r²SCAN+rVV10": -0.51, "HSE06-D3(BJ)": -0.35, "rev-vdW-DF2": -0.42, "RPBE": -0.06}, "agreement": "The slab's 3 methods with dispersion agree on the sign, and span 0.16 eV, or 31% of r²SCAN+rVV10's value. RPBE, without dispersion, has the same sign as r²SCAN+rVV10."}], "notes": ["No rate is given, since the barrier or the vibrations that were calculated don't support one."], "states": {"about": "All of these are r²SCAN+rVV10's, unless a key names another method. An atom's number is its place in the cell, and a bonded neighbour is any atom within about 1.3 times the sum of the covalent radii, which at a saddle can be a mere contact. Energies count from the surface before the step, with any arriving gas far away. An imaginary wavenumber is from DFT's curvature along a direction that the optimiser's model gave, so its size is roughly a lower limit. Stiff vibrations are the harmonic ones above 1300 cm⁻¹, of the atoms around the reacting bonds alone. A slab's gap and edges are those of the whole thin slab at its k-points, surface states and underside included, so they aren't the material's own. Where a molecule has no bound empty level, its LUMO is a state of its box. The dipole is the whole cell's, and is positive where its positive end is on top. Bader's charges are from VASP's smooth valence density, in basins that critic2 found, and in tests lay up to 0.23 e from those of our DFT code (about 6% of Si's, and 10% of H's). ", "in_order": [{"state": "the surface before the step", "is": "a minimum", "lengths_Å": {"Si81–O85": 1.62}, "stiff_vibrations_per_cm": [1442, 1443, 3029, 3105, 3125], "bonded_neighbours_Å": {"Si81": "O85 1.62, O57 1.63, O78 1.63, C113 1.84", "O85": "Si61 1.61, Si81 1.62"}, "bader_charges_e": {"Si81": 3.14, "O85": -1.63}, "gap_eV": {"r²SCAN+rVV10": 6.68, "HSE06-D3(BJ)": 7.37}, "band_edges_from_the_vacuum_eV": {"r²SCAN+rVV10": {"highest_filled": -7.32, "lowest_empty": -0.64}, "HSE06-D3(BJ)": {"highest_filled": -8.13, "lowest_empty": -0.77}}, "dipole_e_Å": 0.76, "angles_deg": {"Si81–O85–Si61": 140}}, {"state": "the arriving gas", "is": "a molecule of HF", "lengths_Å": {"F129–H130": 0.92}, "stiff_vibrations_per_cm": [4055], "bonded_neighbours_Å": {"F129": "H130 0.92", "H130": "F129 0.92"}, "bader_charges_e": {"F129": -0.77, "H130": 0.77}, "homo_lumo_gap_eV": {"r²SCAN+rVV10": 9.72, "HSE06-D3(BJ)": 10.73}}, {"state": "the adsorbed complex", "is": "a minimum off the path, the lowest that was found with the gas whole, which may lie at another site", "energy_eV": -0.47, "lengths_Å": {"F129–H130": 0.94, "H130–O86": 1.74, "H130–Si62": 2.72}, "stiff_vibrations_per_cm": [1441, 1447, 3029, 3108, 3125, 3542], "bonded_neighbours_Å": {"Si62": "O66 1.61, O46 1.61, O71 1.61, O86 1.64", "O86": "Si62 1.64, Si82 1.65", "F129": "H130 0.94", "H130": "F129 0.94"}, "bader_charges_e": {"Si62": 3.25, "O86": -1.62, "F129": -0.78, "H130": 0.74, "sum over the atoms from the gas": -0.04}, "gap_eV": {"r²SCAN+rVV10": 6.74, "HSE06-D3(BJ)": 7.48}, "dipole_e_Å": 0.57}, {"state": "the path's start", "is": "a minimum", "energy_eV": 0.77, "lengths_Å": {"Si81–F129": 1.72, "O85–H130": 0.98, "F129–H130": 1.77, "Si81–O85": 1.9}}, {"state": "the saddle", "is": "a saddle", "energy_eV": 0.83, "lengths_Å": {"Si81–F129": 1.66, "O85–H130": 0.96, "F129–H130": 1.88, "Si81–O85": 2.26}, "angles_deg": {"H130–F129–Si81": 92, "O85–Si81–F129": 70, "F129–H130–O85": 103, "Si81–O85–H130": 96}, "stiff_vibrations_per_cm": [1450, 1460, 3021, 3106, 3174, 3758], "bonded_neighbours_Å": {"Si81": "O78 1.63, O57 1.66, O85 2.26, F129 1.66, C113 1.85", "O85": "H130 0.96, Si61 1.64, Si81 2.26", "F129": "Si81 1.66", "H130": "O85 0.96"}, "bader_charges_e": {"Si81": 3.13, "O85": -1.49, "F129": -0.86, "H130": 0.69, "sum over the atoms from the gas": -0.17}, "gap_eV": {"r²SCAN+rVV10": 6.29, "HSE06-D3(BJ)": 7.01}, "dipole_e_Å": 0.64}, {"state": "the path's end", "is": "a minimum", "energy_eV": 0.48, "lengths_Å": {"Si81–F129": 1.62, "O85–H130": 0.96, "F129–H130": 1.68, "Si81–O85": 3.29}, "stiff_vibrations_per_cm": [1440, 1453, 3037, 3110, 3160, 3751], "bonded_neighbours_Å": {"Si81": "O78 1.61, O57 1.61, F129 1.62, C113 1.83", "O85": "H130 0.96, Si61 1.62", "F129": "Si81 1.62", "H130": "O85 0.96"}, "bader_charges_e": {"Si81": 3.13, "O85": -1.48, "F129": -0.85, "H130": 0.68, "sum over the atoms from the gas": -0.17}, "gap_eV": {"r²SCAN+rVV10": 6.57, "HSE06-D3(BJ)": 7.28}, "dipole_e_Å": 0.75}]}, "structures": {"about": "Positions in Å of the reacting groups and the atoms that hold them, with the vacuum along +z. The minima and saddles are r²SCAN+rVV10's. The slab is periodic in its plane, so two bonded atoms may be printed a cell apart.", "the path's start": "O57 5.63 11.36 11.77; Si61 7.61 14.00 11.72; O78 3.93 13.10 12.42; Si81 5.12 12.24 13.13; O85 6.73 13.22 12.92; C113 4.77 10.76 14.21; F129 5.14 13.27 14.51; H130 6.65 13.77 13.73", "the saddle": "O57 5.61 11.27 11.85; Si61 7.68 14.01 11.69; O78 3.88 13.04 12.47; Si81 4.96 12.04 13.17; O85 6.87 13.21 12.87; C113 4.42 10.58 14.18; F129 5.29 12.94 14.51; H130 6.83 13.67 13.72", "the path's end": "O57 5.64 11.20 11.89; Si61 8.00 13.97 11.59; O78 3.78 12.93 12.48; Si81 4.85 11.90 13.10; O85 8.00 12.71 12.60; C113 4.28 10.72 14.38; F129 5.82 12.87 13.96; H130 7.35 12.71 13.31"}, "notes_on_the_results": {"doubts": ["The path's start lies 1.24 eV above the adsorbed complex. No path up to it was converged, so a higher saddle may lie there.", "At the path's start F129–H130 parted already. No saddle was located for that, and one may lie higher."]}, "run_times": ["search for the lowest product with the learned potential PET-MAD and D3(BJ) (130 atoms): 651 s on 16 vCPUs (AMD EPYC).", "search for the step's paths with the learned potential PET-MAD and D3(BJ) (130 atoms): 1,875 s on 16 vCPUs (AMD EPYC).", "starts for a second search with the learned potential PET-MAD and D3(BJ) (130 atoms): 441 s on 8 vCPUs (AMD EPYC).", "searches for saddles and their ends with a learned potential, and not DFT (130 atoms): 78 s on one shared H100.", "single points on a second search's paths with the learned potential PET-MAD and D3(BJ) (130 atoms): 200 s on 4 vCPUs (AMD EPYC).", "single points of a molecule or a capped cluster in HSE06-D3(BJ), ωB97M-V, r²SCAN+rVV10, in a triple-zeta basis, in PySCF, 5 runs (2 to 16 atoms): 10 to 90 s each on 8 vCPUs (AMD EPYC).", "CCSD(T) of a molecule or a capped cluster in a triple-zeta basis, with MP2 in a quadruple-zeta one, in PySCF, 2 runs (2 to 14 atoms): 10 to 124 s each on 8 vCPUs (AMD EPYC).", "CCSD(T) of a molecule or a capped cluster in a triple-zeta basis, with MP2 in a quadruple-zeta one, in PySCF, 3 runs (16 atoms): 206 to 233 s each on 16 vCPUs (Intel Xeon)."]}